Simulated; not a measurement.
{"formula": "NaLi2YCl6", "space_group": "R3", "property": "effective masses", "method": {"name": "r²SCAN without spin–orbit coupling or phonons, as the bare bands' conductivity masses, averaged over each edge's carriers at 300 K", "program": "The DFT code and BoltzTraP2 26.3.1"}, "notes": ["A carrier's mass is the harmonic mean over directions.", "The distance to the next band is the least at one k-point, among the states within 0.1 eV of the edge.", "Coordinates of k are in the reciprocal axes of the conventional cell.", "The remaining notes are on the crystal's structure and ground state.", "The gap of a halide in r²SCAN is typically 25 to 35% too narrow, by our tests."], "caution": "Some of these results are doubtful; see the notes after them.", "values": {"electron_mass_mₑ": 5.1, "electron_masses_by_direction_mₑ": {"in the ab plane": 3.7, "along c": 18}, "electron_density_of_states_mass_mₑ": 14, "effective_density_of_conduction_states_at_300_K_per_cm3": 1.3e+21, "conduction_bottom_at": "zone-boundary point k = (0, 0.5, 1)", "distance_to_the_next_conduction_band_eV": 0.01, "hole_mass_mₑ": 6.8, "hole_masses_by_direction_mₑ": {"in the ab plane": 9.7, "along c": 4.3}, "hole_density_of_states_mass_mₑ": 9.6, "effective_density_of_valence_states_at_300_K_per_cm3": 7.4e+20, "valence_top_at": "Γ", "distance_to_the_next_valence_band_eV": 0.0}, "structure": {"cell": {"a": 6.622, "c": 18.201}, "sites": [["Na", "3a", 0, 0, 0], ["Li", "3a", 0, 0, 0.2008], ["Li", "3a", 0, 0, 0.7041], ["Y", "3a", 0, 0, 0.5075], ["Cl", "9b", 0.0191, 0.3422, 0.7707], ["Cl", "9b", 0.0442, 0.6987, 0.2682]], "relaxed_in": "r²SCAN", "starting_structure": "a calculated one from the Alexandria database"}, "ground_state": {"method": "r²SCAN", "program": "dft", "energy_above_hull_meV_per_atom": 5, "magnetic_order": "none"}, "notes_on_the_results": {"on_the_method": {"known_error": "We have no test on bands as narrow as its electrons' and holes', whose masses depend strongly on the functional, and whose real carriers often hop as small polarons."}}, "run_times": {"this_property": ["r²SCAN single point with band energies, 3 runs (10 atoms, 50 k-points): from 8 s (bands at 6 k-points) to 14 s (bands at 43 k-points) on 4 vCPUs (Intel Xeon), summing to 34 s.", "r²SCAN single point with band energies, 4 runs (10 atoms, 50 k-points): from 5 s (bands at 95 k-points) to 22 s (bands at 291 k-points) on 16 vCPUs, summing to 55 s.", "BoltzTraP2, band interpolation and Boltzmann transport (10 atoms, 10 bands, 395 irreducible k-points): 20 s on 4 vCPUs (AMD EPYC).", "Together these used 18 vCPU-minutes."]}}